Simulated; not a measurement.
{"fragment": "CH3NHCH2", "formula": "C2H6N", "face": "δ-Ni₂Si(100)", "about": "Part of a network of reactions for the thermal atomic layer deposition of Ni2Si on itself. The slab was cut from the crystal at rev-vdW-DF2's lattice (a = 5.016, b = 3.715, c = 7.040 Å), and is 6.9 Å thick, with its lowest 44% of atoms held and Ni outermost. In rev-vdW-DF2 it had the lowest surface energy, by only 1 to 3%, of 57 endings of 9 low-index faces that aren't polar, each in its smallest cell, at chemical potentials midway between those of the film's equilibria with its two neighbouring solids. In rev-vdW-DF2's tests of this slab with Cl, CO and an adatom, a finer k-mesh than the energies' moved an energy of adsorption by up to 0.007 eV (0.5%), a wider cell (where the site was the same) by 0.009 eV (0.7%), and more held layers by 0.07 eV (5.0%), where the percentages are of those energies' mean size. The film is taken to be this form of the crystal, though it may grow in another, or be amorphous.", "method": "Plane-wave PAW DFT. rev-vdW-DF2 made the structures and vibrations, from starts that learned potentials proposed, and r²SCAN+rVV10, optB88-vdW and RPBE are single points on those structures. optB88-vdW is close kin to rev-vdW-DF2, so their agreement shows little, and RPBE has no dispersion, so it binds large fragments too weakly. A star marks what is adsorbed. Each fragment is alone in its cell on a clean face, where a film that grows is crowded and rough. Energies are electronic, with no zero-point energy unless they say so. The slab is Ni48Si24, with its lowest 32 atoms held, in a cell of 1.05 nm² by 25 Å, with a dipole correction. Its k-mesh is 2×2 shifted for structures and 3×3 for energies, which are extrapolated from a Gaussian smearing of 0.2 eV. Each energy had a search for lower electronic states. rev-vdW-DF2's also tested for a magnet, and the other methods have spin only where it found one. Free molecules and solids were relaxed in rev-vdW-DF2 too, in cells and meshes of their own, and each method has one cutoff for them and the slab. Atoms count as bonded within 1.22 times the sum of their covalent radii plus 0.1 Å, and hollows of different stacking aren't told apart. Wavenumbers are with the slab held still, so by the reduced mass the stretch of a bond to one of its atoms is too low, by up to about half where that atom is much the lighter.", "search": "The learned potential PET-MAD relaxed 112 starts, which were made by docking it at random sites. It then tried 64 changes to the lowest. Another learned potential relaxed 144 more starts. DFT relaxed 5 of the proposed structures.", "known_errors": ["Against 9 binding energies of H, O and small molecules on Ru, Rh and Ir, derived from measurements, the mean absolute error was 0.33 eV (29% of the mean size) in rev-vdW-DF2, 0.49 (43%) in r²SCAN+rVV10, 0.33 (29%) in optB88-vdW and 0.29 (25%) in RPBE. In rev-vdW-DF2, all of them were too strong. RPBE's error is mostly that of NH₃ and two alkanes, which it binds too weakly or not at all. In rev-vdW-DF2, 7 differences between them of over 0.2 eV (0.61 on average) were 25% off, and 100% had the right sign. So rev-vdW-DF2 missed our pass mark (0.2 eV and 25%, with differences under 50% off and 85% right in sign). Trends between faces are barely tested. No measured case had a halogen, a precursor or a large ligand, or was on Mo or a compound.", "A random 75 early fragments were searched again, about three times as hard and from another seed. In rev-vdW-DF2 that found a state over 0.1 eV lower (3% of a mean formation energy) in 6 of them, by at most 0.8 eV. The larger ones among them had had about 50 to 65 starts on PET-MAD, where later ones have 112."], "formation_energy_eV": {"reaction": "2 CH4(g) + NH3(g) → CH3NHCH2* + 2.5 H2(g)", "rev-vdW-DF2": 1.17, "r²SCAN+rVV10": 1.25, "optB88-vdW": 1.16, "RPBE": 2.27, "range": "1.11 eV, 76% of their mean size (0.09 eV without RPBE)", "signs": "agree"}, "in_rev-vdW-DF2": {"bonded": "C to 1 Ni; N to 1 Ni", "bonds_to_the_slab_Å": {"C1–Ni(s)": [1.98], "N4–Ni(s)": [2.01]}, "own_bonds_Å": {"C1–H2": 1.11, "C1–H3": 1.1, "C1–N4": 1.49, "N4–H5": 1.03, "N4–C6": 1.48, "C6–H7": 1.1, "C6–H8": 1.1, "C6–H9": 1.1}, "bader_charge_e": -0.14, "bader_charges_e": {"C1": 0.09, "H2": -0.0, "H3": 0.0, "N4": -0.95, "H5": 0.36, "C6": 0.3, "H7": 0.0, "H8": 0.02, "H9": 0.03}, "work_function_eV": {"clean": 4.95, "with_it": 4.22}, "d_band_centre_of_the_bonded_atoms_when_clean_eV": -1.34, "largest_move_of_a_slab_atom_Å": 0.3, "wavenumbers_cm-1": "65 123 152 228 248 294 375 528 637 848 984 1013 1060 1076 1153 1244 1378 1390 1412 1436 1445 2873 2914 2989 3000 3033 3335", "poses_and_their_eV_above_it_on_the_structures_mesh": [["C to 1 Si; N to 1 Ni", 0.0], ["C to 1 Ni; N to 1 Ni", 0.0], ["C to 1 Ni; N to 1 Ni", 0.03], ["C to 1 Ni; N to 1 Ni", 0.1]], "structure_Å": "C1 0.00 0.00 1.69; H2 -0.23 0.69 2.53; H3 -0.64 -0.89 1.79; N4 1.41 -0.48 1.80; H5 2.01 0.35 1.90; C6 1.62 -1.35 2.98; H7 1.30 -0.84 3.90; H8 2.69 -1.61 3.05; H9 1.04 -2.27 2.85; Ni(s) -0.47 1.04 0.07; Ni(s) 2.06 -1.27 0.07"}, "run_times": ["a search for a fragment's poses with the learned potential PET-MAD (81 atoms): 428 s on 16 vCPUs (AMD EPYC).", "relaxations with a learned potential, and not DFT (81 atoms): 16 s on one shared H100.", "rev-vdW-DF2 relaxation of a slab, 6 runs (72 to 81 atoms): 23 to 195 s each on 16 vCPUs (AMD EPYC, Intel Xeon).", "rev-vdW-DF2 single point on a slab, with a search for lower electronic states, 4 runs (72 to 81 atoms): 17 to 329 s each on 16 vCPUs (AMD EPYC).", "r²SCAN+rVV10 single point on a slab, with a search for lower electronic states, 2 runs (72 to 81 atoms): 100 to 330 s each on 16 vCPUs (AMD EPYC, Intel Xeon).", "optB88-vdW single point on a slab, with a search for lower electronic states, 2 runs (72 to 81 atoms): 37 to 66 s each on 16 vCPUs (AMD EPYC).", "RPBE single point on a slab, with a search for lower electronic states, 2 runs (72 to 81 atoms): 30 to 135 s each on 16 vCPUs (AMD EPYC, Intel Xeon).", "rev-vdW-DF2 force constants of an adsorbate by finite differences in the DFT code, 2 runs (81 atoms): 442 to 609 s each on 16 vCPUs (AMD EPYC)."]}